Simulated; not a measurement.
{"formula": "CaF2", "space_group": "P-62m", "property": "spin–orbit splittings at the band edges", "method": {"name": "r²SCAN with spin–orbit coupling", "program": "dft", "known_error": "In our tests on 11 semiconductors with no atom heavier than tellurium, r²SCAN's split-off energies were typically 5% under the measured ones (in Carrier and Wei, arXiv:cond-mat/0403409), while its gaps are usually too narrow, and its spin splittings have had only one test against measurement (Sakano et al., arXiv:1205.3005)."}, "notes": ["The bands, and so the gap, were made self-consistent with spin–orbit coupling, with no atom moved.", "The remaining notes are on the crystal's structure and ground state.", "The gap of a halide in r²SCAN is typically 25 to 35% too narrow, by our tests."], "values": {"r²SCAN_gap_without_the_coupling_eV": 7.86, "r²SCAN_gap_with_the_coupling_eV": 7.84, "valence_top_at": "Γ", "conduction_bottom_at": "Γ", "valence_spin_splitting_meV": 0, "conduction_spin_splitting_meV": 0, "conduction_spin_splitting_coefficient_α_eV_Å": "under 0.05"}, "measured": ["Measured on CaF2 (Fm-3m): band gap 11.8 eV (indirect).", "Measured on CaF2 (Fm-3m): band gap 12.0 eV (298 K).", "Measured on CaF2 (Fm-3m): band gap 12.5 eV."], "structure": {"cell": {"a": 6.007, "c": 3.489}, "sites": [["Ca", "1a", 0, 0, 0], ["Ca", "2d", "1/3", "2/3", 0.5], ["F", "3f", 0.4107, 0, 0], ["F", "3g", 0.7422, 0, 0.5]], "relaxed_in": "r²SCAN", "starting_structure": "a calculated one from the Open Quantum Materials Database"}, "ground_state": {"method": "r²SCAN", "program": "dft", "energy_above_hull_meV_per_atom": 45, "magnetic_order": "none"}, "notes_on_the_results": {"notes": ["Without the coupling, neither edge is a threefold level that lies clear of the other bands, so no split-off energy is given.", "Spins at the valence edge: the band's two branches lie within 1 meV of each other. At Γ the level is fourfold, or nearly, so no one linear coefficient describes it.", "Spins at the conduction edge: the band's two branches lie within 1 meV of each other. Near Γ they have no splitting that is linear in k, or one with a coefficient under 0.05 eV Å.", "The remaining notes are on the crystal's structure and ground state.", "The crystal lies 45 meV per atom above another structure of this formula, a measured one (COD 2300449) in space group Fm-3m."]}, "run_times": {"this_property": ["r²SCAN+SOC single point with band energies (9 atoms, 112 k-points, with a search for the band edges over many further k-points): 10 s on 16 vCPUs (AMD EPYC)."]}}